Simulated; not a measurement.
{"formula": "CsCrW2O8", "space_group": "P-3m1", "property": "band gap", "method": {"name": "HSE06, without phonons or spin–orbit coupling, but for the values that name the coupling", "program": "dft", "known_error": "In our tests on 44 magnetic insulators of 3d metals, HSE06 missed the measured gap, mostly an edge of absorption, by 0.7 eV on average, and was usually too wide."}, "notes": ["Whether the gap is direct is judged in the zone of the magnetic cell, which is twice as large as the crystal's primitive cell and folds its bands.", "Excitations within a partly filled d shell can absorb light far below this gap.", "That is with the moments along c, and is only an estimate, since a magnet's band edges may be other states in the two methods.", "The remaining notes are on the crystal's structure and ground state.", "r²SCAN+U can choose the wrong magnetic order, or give one to a crystal that really has none."], "structure": {"cell": {"a": 5.703, "c": 8.042}, "sites": [["Cs", "1a", 0, 0, 0], ["Cr", "1b", 0, 0, 0.5], ["W", "2d", "1/3", "2/3", 0.2899], ["O", "2d", "1/3", "2/3", 0.0734], ["O", "6i", 0.161, 0.839, 0.3574]], "relaxed_in": "r²SCAN+U (U = 1 eV on Cr and 3 eV on W)", "starting_structure": "a calculated one from the Open Quantum Materials Database"}, "values": {"band_gap_eV": 4.68, "gap_type": "indirect", "least_direct_gap_eV": 4.82, "band_gap_with_spin_orbit_eV": 4.63, "sizes_of_the_largest_moments_within_atomic_spheres_μB": {"Cr": 2.42}}, "ground_state": {"method": "r²SCAN+U", "program": "dft", "energy_above_hull_meV_per_atom": 46, "band_gap_eV": 3.38, "band_gap_with_spin_orbit_eV": 3.33, "magnetic_order": "antiferromagnetic"}, "notes_on_the_results": {"notes": ["The gap with spin–orbit coupling is HSE06's, less the 0.05 eV that the coupling takes from the gap in r²SCAN+U on this structure."]}, "run_times": {"this_property": ["HSE06 single point with band energies (24 atoms, 16 k-points, bands at 5 k-points, spin-polarised): 45 s on 16 vCPUs (AMD EPYC)."]}}